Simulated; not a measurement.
{"molecule": "GaH2(OiPr)", "what": "The cross section and rate for the ionisation of dihydrido(isopropoxo)gallium by electrons, with its polarisability, in the gas", "formula": "C3H9GaO", "ligands": {"OiPr": "isopropoxo"}, "about": "Each species is calculated as one molecule in vacuum, in its lowest form found. Molecules are chosen to fill series, and some have never been made.", "series": ["The ions of MH2(OiPr), in the gas", "The ions of Ga(OiPr)X2, in the gas", "The ions of GaH2X, in the gas", "The ions of GaHₙ(OiPr), in the gas", "The ions of GaH₃₋ₙ(OiPr)ₙ, in the gas"], "method": {"structure": "The lowest form found of the neutral, a singlet, from starts that the learned potential OrbMol-v2 proposed. It was relaxed in ωB97X-D3(BJ), in PySCF.", "cross_section": "The binary-encounter-Bethe (BEB) model of Kim and Rudd (Phys. Rev. A 50, 3954), a formula with no fitted constant, on the binding and kinetic energies of Hartree–Fock orbitals from PySCF 2.15.1. Those are in def2-TZVP. The level with the largest share (97%) of the orbital that ωB97X-D3(BJ)'s ion lacks is moved to ωB97M-V's vertical ionisation energy, as is any that lies above that, and the others keep Hartree–Fock's energies, which are often too deep. The rates depend strongly on those levels, so they're rougher than the peak. It's the total over all the ions that a collision gives, but leaves out excitation followed by autoionisation. Orbitals of like energies are listed together. Atoms beyond Ne have that basis uncontracted, and SBKJC core potentials, after Huo and Kim (Chem. Phys. Lett. 319, 576). Ionisation from those cores is left out.", "on_G₀W₀'s_levels": "The same sum, on ωB97X-D3(BJ)'s orbitals in that basis, with their binding energies from PySCF's G₀W₀ (density-fitted, by analytic continuation), and with no level moved. Each estimates a band of the photoelectron spectrum, without spin–orbit coupling, though beyond about 20 eV a real band often breaks up into satellites. Levels that DFT puts deeper than 40 eV only keep DFT's energies, and are marked so. A level's make-up is Löwdin's, in the free atoms' orbitals.", "dipole_and_polarisability": "ωB97M-V without its VV10 term, in PySCF, with all electrons in x2c-TZVPPall and diffuse functions. The polarisability is the electronic part alone, from the dipole in small static fields."}, "checks_against_measurements": ["On 13 measured peak cross sections of main-group molecules (etchants, CO2 and halides of Si, Ga, Ge and Sn), BEB on Hartree–Fock's levels is off by a mean of 1.54 Å² (20.6%), and it misses the limits that were set beforehand (20% in values, 50% in their differences, and 85% of those with the right sign). Its mean signed error is -9.8%, and its largest is 3.71 Å². Its differences between related molecules are 38% off, and 10 of the 11 that are clearly not zero have the right sign. On those 13, BEB on G₀W₀'s levels is off by 22.7%, and misses the limits too. On 7 more (alcohols, oxides of nitrogen and C2H2), which are too few to judge, the two are off by 12.5% and 20.6%, or 16.1% and 19.5% with a rough value for SiMe4.", "The rates, and the cross sections away from the peak, aren't checked.", "On 240 measured photoelectron bands up to 20 eV, of 50 small closed-shell molecules with no metal (matched in order), G₀W₀ is off by a mean of 0.24 eV (1.6%) and at most 1.0 eV, which passes the limit of 3% that was set beforehand. On 58 measured first bands of closed shells, many with heavy atoms, G₀W₀ is off by a mean of 0.15 eV (1.3%) and at most 0.5 eV, which passes the limit of 3% that was set beforehand. Radicals' aren't checked.", "On 16 measured polarisabilities (of hydrides, halides, three metallocenes and OsO4), ωB97M-V is off by a mean of 0.31 Å³ (3.6%), which passes the limit of 6% that was set beforehand, as do its trends. It had no case like this one, so this counts as unchecked."], "vertical_ionisation_energy_eV": {"ωB97M-V": 9.87, "PBE0-D3(BJ)": 9.71, "r²SCAN-D4": 9.65, "B2GP-PLYP-D3(BJ)": 10.0, "CCSD(T)": 10.03}, "Hartree–Fock_orbitals_[binding_eV,kinetic_eV,electrons]": [[11.5, 53.2, 2, "moved to the ionisation energy"], [11.6, 44.3, 2], [11.9, 28.5, 2], [13.5, 34.6, 4], [14.2, 38.4, 2], [14.4, 27.2, 2], [15.4, 26.2, 2], [15.9, 35.3, 2], [16.4, 31.1, 2], [18.3, 34.7, 2], [21.2, 40.4, 2], [25.2, 35.1, 2], [27.8, 47.7, 2], [32.0, 345.3, 10], [35.8, 85.9, 2], [123.2, 166.7, 6], [179.2, 88.6, 2], [305.6, 436.0, 6], [558.5, 794.5, 2]], "BEB_cross_section_Å²": {"10 eV": 0.0116, "12 eV": 0.253, "15 eV": 1.31, "20 eV": 4.12, "30 eV": 8.34, "50 eV": 12.0, "70 eV": 13.0, "100 eV": 12.9, "200 eV": 10.5, "500 eV": 6.43, "1000 eV": 4.0}, "its_peak": {"eV": 80, "Å²": 13.1}, "BEB_rate_coefficient_for_Maxwellian_electrons_m³_per_s": {"kT = 2 eV": {"value": 2.1e-16, "with_the_methods'_highest_and_lowest_ionisation_energies": [2e-16, 2.2e-16]}, "kT = 3 eV": {"value": 1.9e-15, "with_the_methods'_highest_and_lowest_ionisation_energies": [1.9e-15, 2e-15]}, "kT = 5 eV": {"value": 1.4e-14, "with_the_methods'_highest_and_lowest_ionisation_energies": [1.4e-14, 1.5e-14]}, "kT = 10 eV": {"value": 8.2e-14, "with_the_methods'_highest_and_lowest_ionisation_energies": [8.2e-14, 8.3e-14]}}, "on_G₀W₀'s_levels": {"G₀W₀_levels_[binding_eV,kinetic_eV,electrons,make-up]": [[10.2, 56.8, 2, "64% O 2p, 23% C 2p"], [10.5, 53.9, 2, "56% O 2p, 26% H 1s"], [11.4, 27.6, 2, "58% H 1s, 26% Ga 4p"], [12.7, 34.1, 2, "58% C 2p, 32% H 1s"], [12.8, 37.3, 2, "38% H 1s, 32% C 2p"], [13.2, 38.5, 2, "41% C 2p, 27% O 2p"], [13.8, 27.7, 2, "59% C 2p, 37% H 1s"], [14.6, 29.4, 2, "37% H 1s, 26% C 2p"], [14.7, 34.1, 2, "61% C 2p"], [15.4, 29.9, 2, "59% C 2p, 24% H 1s"], [16.9, 34.4, 2, "33% C 2p, 27% O 2p"], [19.1, 43.4, 2, "28% H 1s, 26% C 2s"], [22.4, 36.1, 2, "48% C 2s, 33% H 1s"], [24.3, 93.8, 2, "41% C 2s"], [26.5, 338.9, 10, "95% Ga 3d"], [30.2, 75.3, 2, "60% O 2s"], [105.3, 165.6, 6, "100% Ga 3p", "DFT's"], [156.2, 87.9, 2, "99% Ga 3s", "DFT's"], [279.7, 435.5, 6, "99% C 1s", "DFT's"], [522.3, 793.9, 2, "100% O 1s", "DFT's"]], "BEB_cross_section_Å²": {"12 eV": 0.34, "15 eV": 1.7, "20 eV": 4.91, "30 eV": 9.51, "50 eV": 13.4, "70 eV": 14.3, "100 eV": 14.1, "200 eV": 11.5, "500 eV": 7.05, "1000 eV": 4.39}, "its_peak": {"eV": 78, "Å²": 14.4}, "BEB_rate_coefficient_for_Maxwellian_electrons_m³_per_s": {"kT = 2 eV": 2.5e-16, "kT = 3 eV": 2.4e-15, "kT = 5 eV": 1.7e-14, "kT = 10 eV": 9.4e-14}, "agreement": "Its first level, at 10.20 eV, is 3% above ωB97M-V's vertical ionisation energy. Its peak is 10% above that on Hartree–Fock's levels, and its rate at kT = 3 eV is 22% above theirs."}, "in_ωB97M-V": {"dipole_moment_D": 1.09, "mean_polarisability_Å³": 10.9}, "atoms_in_ωB97X-D3(BJ)_Å": "Ga 0.000 0.000 0.000; H -0.910 -0.217 1.253; H -0.160 -0.574 -1.437; C 1.675 3.183 1.298; C 1.725 1.669 1.474; C 3.094 1.191 1.947; O 1.422 1.047 0.230; H 1.909 3.700 2.243; H 0.673 3.503 0.968; H 2.404 3.498 0.535; H 0.971 1.380 2.235; H 3.862 1.452 1.202; H 3.365 1.655 2.909; H 3.099 0.097 2.076", "run_times": ["ωB97X-D3(BJ) relaxations of a neutral species, with its vibrations, and its single points in four functionals and with spin–orbit coupling, and its ions at that structure, its Hartree–Fock orbitals and its dipole in small fields, in PySCF (14 atoms): 778 s on 4 vCPUs (AMD EPYC).", "ωB97X-D3(BJ) single points of a neutral and its cation, with the neutral's Hartree–Fock orbitals and G0W0 levels, in PySCF (14 atoms): 108 s on 4 vCPUs (AMD EPYC)."]}